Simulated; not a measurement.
{"formula": "Mo1.5Ta0.5B", "space_group": "I4/mcm", "property": "random alloy", "of": {"alloy": "(Mo1-xTax)2B", "x": 0.25}, "method": {"name": "r²SCAN on a special quasirandom cell of 48 atoms, at 0 K and without the entropy of mixing", "program": "The DFT code, and icet 4.0 for the arrangement", "known_error": "We have no test on such alloys, and in our tests on eight alloys of two metals, the mixing energy missed the measured or fitted one by 17 meV per atom on average, and by 48 in Cu–Au."}, "notes": ["Neither end member was found to have moments, and the cell was calculated without spin.", "The formation energy is relative to bcc Mo, bcc Ta and α-rhombohedral B."], "caution": "Some of these results are doubtful; see the notes after them.", "values": {"mixing_energy_meV_per_atom": -23.9, "interaction_parameter_eV_per_shared_site": -0.191, "formation_energy_eV_per_atom": -0.415, "density_g_per_cm3": 10.86, "volume_Å3_per_atom": 12.5, "volume_above_vegards_law_percent": 0.1}, "structure": {"cell": {"a": 5.595, "c": 4.792}, "sites": [[{"Mo": 0.75, "Ta": 0.25}, "8h", 0.1708, 0.6708, 0], ["B", "4a", 0, 0, 0.25]], "relaxed_in": "r²SCAN", "starting_structure": "one between the relaxed Mo2B and Ta2B, both begun in the structure of Mo2B, which is a measured one from the Crystallography Open Database"}, "ground_state": {"method": "r²SCAN", "program": "dft", "energy_above_hull_meV_per_atom": 80}, "notes_on_the_results": {"notes": ["The cell didn't keep the structure that is given, since the atoms of one kind of site moved 0.20 Å together, so its values are those of a distorted form.", "By a learned potential, Mo2B would distort in this structure and gain 10 meV per atom. Its energy and volume leave that out, while the alloy's cell was free to distort, so the mixing energy may be too low, and the departure from Vegard's law may be the distortion's.", "By a learned potential, Ta2B would distort in this structure and gain 28 meV per atom. Its energy and volume leave that out, while the alloy's cell was free to distort, so the mixing energy may be too low, and the departure from Vegard's law may be the distortion's.", "Among measured and predicted phases the hull is of Ta2MoB2 (P4/mbm), MoB (I4_1/amd) and Mo, and lies 104 meV per atom below the end members in this structure, from which the mixing energy is taken.", "The mixing energy takes the end members on the cell's own k-points, and would be −23.6 meV per atom with them on their usual meshes. In our tests on small cells of metals, the k-points left errors of up to 4 meV per atom in the mixing energy.", "The structure is the supercell's average, in Mo2B's symmetry, and the atoms lie up to 0.22 Å from its sites. A learned potential took the relaxation's first steps, and DFT finished it."]}, "run_times": {"this_property": ["r²SCAN single point, 11 runs: from 4 s (6 atoms, 8×8×8 k-mesh, light settings) to 12 s (12 atoms, 256 k-points, spin-polarised, light settings) on 4 vCPUs (AMD EPYC), summing to 82 s.", "r²SCAN relaxation (6 atoms, 8×8×8 k-mesh, 5 steps): 7 s on 4 vCPUs (AMD EPYC).", "r²SCAN relaxation (6 atoms, 11×11×11 k-mesh, 4 steps): 6 s on 16 vCPUs (AMD EPYC).", "r²SCAN single point with band energies (6 atoms, 9×9×9 k-mesh, bands at 248 k-points): 8 s on 4 vCPUs (AMD EPYC).", "The learned potential PET-MAD, first guess at the structure, which DFT may not use (6 atoms): 11 s on 4 vCPUs (AMD EPYC).", "r²SCAN single point, 7 runs (6 atoms): from 5 s (360 k-points, light settings) to 15 s (12×12×12 k-mesh) on 4 vCPUs, summing to 66 s.", "r²SCAN single point (48 atoms, 6×6×6 k-mesh): 2.9 min on 16 vCPUs (Intel Xeon).", "r²SCAN relaxation (6 atoms, 8×8×8 k-mesh, 5 steps): 13 s on 4 vCPUs (Intel Xeon).", "r²SCAN relaxation, 2 runs: 8 s (6 atoms, 1,008 k-points, 4 steps) and 3.2 min (48 atoms, 4×4×4 k-mesh, 6 steps) on 16 vCPUs (Intel Xeon).", "r²SCAN single point with band energies (6 atoms, 8×8×8 k-mesh, bands at 248 k-points): 15 s on 4 vCPUs (Intel Xeon).", "The learned potential PET-MAD, relaxations of the shaken end members, with the choice of their supercell (48 atoms): 50 s on 4 vCPUs (AMD EPYC).", "icet and the learned potential PET-MAD, search for a special quasirandom structure, and its relaxation to start DFT from (48 atoms): 53 s on 4 vCPUs (AMD EPYC).", "Together these used 2.0 vCPU-hours.", "Its runs, timed or not, include those on its pure end members."]}}